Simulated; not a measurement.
{"formula": "RbTlIn2Br8", "space_group": "I-4", "property": "spin–orbit splittings at the band edges", "method": {"name": "r²SCAN with spin–orbit coupling", "program": "dft", "known_error": "In our tests on 11 semiconductors with no atom heavier than tellurium, r²SCAN's split-off energies were typically 5% under the measured ones (in Carrier and Wei, arXiv:cond-mat/0403409), while its gaps are usually too narrow, and its spin splittings have had only one test against measurement (Sakano et al., arXiv:1205.3005)."}, "notes": ["The bands, and so the gap, were made self-consistent with spin–orbit coupling, with no atom moved.", "Coordinates of k are in the reciprocal axes of the conventional cell.", "The remaining notes are on the crystal's structure and ground state.", "Without spin–orbit coupling, the gap in r²SCAN+rVV10 of a halide of Tl or Pb is typically about 10% too narrow.", "With spin–orbit coupling a gap in r²SCAN+rVV10 is usually too narrow, so it needn't be nearer the real one than the gap without."], "structure": {"cell": {"a": 7.252, "c": 16.228}, "sites": [["Rb", "2a", 0, 0, 0], ["Tl", "2c", 0, 0.5, 0.25], ["In", "2b", 0, 0, 0.5], ["In", "2d", 0, 0.5, 0.75], ["Br", "8g", 0.1552, 0.2448, 0.4132], ["Br", "8g", 0.1613, 0.7454, 0.8341]], "relaxed_in": "r²SCAN+rVV10", "starting_structure": "a calculated one from the Alexandria database"}, "values": {"r²SCAN_gap_without_the_coupling_eV": 3.35, "r²SCAN_gap_with_the_coupling_eV": 3.21, "valence_top_at": "near k = (0.15, 0.47, 0.01)", "conduction_bottom_at": "near k = (0.25, 0.36, 0.99)", "valence_spin_splitting_meV": 54, "conduction_spin_splitting_meV": 110}, "ground_state": {"method": "r²SCAN+rVV10", "program": "dft", "energy_above_hull_meV_per_atom": 23, "magnetic_order": "none"}, "notes_on_the_results": {"notes": ["Without the coupling, neither edge is a threefold level that lies clear of the other bands, so no split-off energy is given.", "Spins at the valence edge: the band's two branches lie 54 meV apart. The edge is a valley away from the k-points at which time reversal makes them meet, so it has no linear coefficient. Of such points the band comes nearest to the edge at the zone-boundary point k = (0.5, 0, 0.5), 51 meV lower, near which its branches part by 2αk, with α of 0.24 eV Å roughly along [0 3 1], 0.10 roughly along [3 −1 1], and next to nothing at right angles to both.", "Spins at the conduction edge: the band's two branches lie 113 meV apart. The edge is a valley away from the k-points at which time reversal makes them meet, so it has no linear coefficient. Of such points the band comes nearest to the edge at the zone-boundary point k = (0, 0, 1), 120 meV higher, near which its branches part by 2αk, with α of 0.11 eV Å across [0 0 1] and next to nothing along it."]}, "run_times": {"this_property": ["r²SCAN single point, 2 runs (12 atoms): 13 s (32 k-points) and 26 s (5×5×5 k-mesh) on 4 vCPUs (Intel Xeon).", "r²SCAN single point with band energies, 2 runs (12 atoms, 32 k-points): 30 s (bands at 26 k-points) and 43 s (bands at 35 k-points) on 4 vCPUs (Intel Xeon).", "r²SCAN single point with band energies (12 atoms, 32 k-points, bands at 45 k-points): 18 s on 16 vCPUs (Intel Xeon).", "r²SCAN+SOC single point with band energies (12 atoms, 32 k-points, with a search for the band edges over many further k-points): 53 s on 16 vCPUs (Intel Xeon).", "Together these used 26 vCPU-minutes."]}}